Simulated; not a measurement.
{"material": "amorphous La₆₃Zr₁₆Hf₁₂Ti₉ oxide", "nominal_atomic_percent": {"Hf": 4.47, "La": 23.46, "O": 62.76, "Ti": 3.35, "Zr": 5.96}, "how_its_cells_were_made": "The learned potential PET-MAD-S 1.6 cooled 6 melts of about 102 atoms (starting temperature 3600 to 4100 K) at 80 to 90 K/ps, with its pressure corrected to DFT's, to 45% of their starting temperature, and then to 300 K in a few ps. VASP, in r²SCAN+rVV10 without spin, then relaxed each glass's atoms and volume at 0 K. Springs kept the hot anions from pairing. So fast a quench leaves more disorder than a real glass has, and the composition may really crystallise or unmix.", "cell": "Number 1 of 6. One cell's values scatter about the glass's.", "atoms_in_the_cell": {"Hf": 5, "La": 24, "O": 64, "Ti": 3, "Zr": 6}, "structure": {"method": "A learned potential's quench, last relaxed in r²SCAN+rVV10 by our DFT code.", "cubic_cell_side_angstrom": 11.609, "positions_angstrom": {"Hf": [[7.87, 1.1, 11.21], [10.5, 10.99, 1.56], [1.57, 5.92, 2.45], [5.54, 5.41, 4.17], [10.31, 7.6, 2.04]], "La": [[1.93, 8.63, 7.93], [5.54, 0.3, 2.35], [10.0, 4.92, 11.17], [1.39, 8.63, 0.15], [0.86, 1.08, 6.48], [7.16, 8.57, 4.32], [0.54, 5.25, 5.78], [6.71, 3.67, 9.45], [4.31, 11.09, 6.18], [1.78, 10.49, 3.52], [3.59, 3.64, 0.51], [4.42, 6.43, 10.48], [3.25, 2.76, 3.95], [7.09, 4.05, 1.56], [9.05, 5.21, 3.89], [11.13, 11.48, 9.46], [7.79, 8.71, 11.16], [9.46, 2.66, 7.47], [4.41, 8.2, 1.98], [8.37, 6.04, 7.57], [4.77, 10.0, 10.08], [3.83, 4.59, 7.48], [7.73, 10.89, 7.74], [10.8, 8.75, 5.25]], "O": [[10.06, 0.33, 7.2], [10.39, 2.05, 4.82], [6.1, 9.55, 6.16], [6.71, 6.74, 5.9], [0.42, 4.73, 10.39], [9.68, 9.18, 0.85], [3.32, 0.15, 10.36], [2.74, 1.98, 8.17], [5.18, 2.15, 10.46], [5.59, 8.14, 11.59], [9.3, 7.72, 3.81], [5.28, 2.57, 7.71], [3.31, 4.35, 9.82], [9.29, 9.85, 9.29], [1.18, 10.78, 7.83], [4.8, 4.28, 2.66], [2.98, 8.29, 10.19], [4.71, 3.96, 5.42], [2.23, 7.9, 3.07], [9.66, 0.38, 11.61], [8.05, 1.36, 9.19], [8.78, 9.97, 5.61], [9.24, 11.44, 3.01], [6.91, 1.67, 1.36], [7.45, 3.84, 7.05], [1.53, 4.49, 7.65], [2.57, 0.59, 4.94], [1.1, 3.08, 4.81], [9.05, 4.44, 9.04], [3.69, 6.92, 6.66], [5.28, 0.02, 8.34], [11.44, 10.97, 4.97], [6.66, 8.68, 8.8], [7.09, 3.86, 4.28], [5.95, 9.72, 2.75], [9.22, 7.08, 9.95], [9.85, 4.99, 6.06], [6.94, 6.21, 3.04], [0.25, 6.8, 1.01], [5.27, 1.24, 4.58], [0.58, 10.9, 0.05], [0.4, 0.81, 2.27], [11.38, 6.19, 3.5], [3.1, 10.25, 1.32], [5.67, 5.99, 8.49], [2.51, 5.62, 4.31], [9.03, 6.31, 1.27], [5.74, 4.77, 11.48], [10.26, 7.73, 7.37], [4.09, 9.28, 7.9], [3.47, 1.48, 1.78], [0.23, 8.74, 9.69], [8.21, 3.19, 11.3], [6.84, 10.93, 11.15], [3.05, 6.2, 1.0], [1.53, 3.87, 2.26], [1.8, 2.25, 11.16], [11.5, 9.39, 2.58], [1.2, 7.56, 5.85], [11.53, 2.11, 8.69], [3.09, 9.37, 5.15], [10.03, 3.65, 2.36], [7.81, 1.15, 5.98], [4.7, 7.29, 4.13]], "Ti": [[10.21, 8.29, 9.07], [4.32, 1.47, 9.01], [2.9, 7.48, 4.9]], "Zr": [[1.38, 3.38, 9.41], [9.49, 0.22, 4.99], [5.5, 7.89, 7.28], [2.25, 0.49, 0.39], [6.39, 2.64, 5.79], [11.51, 2.62, 3.12]]}}, "density": {"method": "The volume that VASP's r²SCAN+rVV10 gave after the learned potential's quench.", "known_error": "It was 4% from the measured density (root mean square) in 45 oxide glasses and dense films.", "g_per_cm3": 6.31}, "thermal_conductivity": {"method": "Calculated by the harmonic theory of Allen and Feldman, in r²SCAN+rVV10 without spin, by our plane-wave PAW DFT code. That relaxed the cell's atoms again at its volume, to 0.003 eV/Å, and found its force constants by perturbation theory, at 500 eV and Γ. They were interpolated to 4×4×4 wavevectors, with the long-ranged forces of the Born charges. A mode's diffusivity sums its couplings to the others by the heat flux, and we gave that sum's delta function a Gaussian's standard deviation of 0.89 meV, which is four spacings of the lower half of the modes. The modes have Bose–Einstein statistics, and the structure is frozen at every temperature. Anharmonicity, the long free paths of sound waves, any electrons' heat and a film's interfaces are left out.", "known_error": "It usually reads low, and it failed its check on films. For about 55 bulk oxide glasses at room temperature, it gave a median 0.8 of the measured value, and 0.65 to 1.1 for eight in ten. About a quarter of those were measured as diffusivities, which we multiplied by our own heat capacities. For 19 oxide and nitride films the median was 0.8 too, but that range was 0.5 to 1.6, and it predicted the changes between one laboratory's films no better than assuming none. In–Zn and In–Ga–Zn oxides read 0.45 to 0.75, and no oxide of Hf or Zr could be checked. Other temperatures are nearly unchecked, and the cold values can be much lower still, as Si₃N₄'s was at 100 K.", "cautions": ["Some of these results are doubtful; see the notes after them."], "at_300_k_w_per_m_k": 0.754, "along_x_y_and_z_at_300_k_w_per_m_k": [0.743, 0.756, 0.763], "by_temperature_w_per_m_k": {"100 K": 0.417, "150 K": 0.554, "200 K": 0.648, "250 K": 0.711, "300 K": 0.754, "400 K": 0.806, "500 K": 0.833, "600 K": 0.849}, "notes_on_the_results": {"cautions": ["In this cell, the Bragg reflections are near or over our limit for a glass, so there may be some crystalline order."]}}, "dielectric_response": {"method": "Perturbation theory in r²SCAN+rVV10 by our DFT code, on a shifted 2×2×2 mesh, with the ions' part from the harmonic modes at Γ. One soft mode can dominate that part in a cell.", "known_error": "These weren't themselves checked against measurements. In 356 oxide cells both constants were a median 2% above those of a method in VASP, whose static constant erred by about 25% against measured oxides. That one was 1.6 to 1.8 times too high for five of nine films with much La or Zr, and only 0.4 to 0.6 of the four highest measured constants, those of Nb₂O₅, SrTa₂O₆, LaLuO₃ and a bismuth borate.", "electronic_dielectric_constant": 4.33, "static_dielectric_constant": 25.9, "mean_born_charges_e": {"Hf": 4.83, "La": 4.16, "O": -2.61, "Ti": 4.39, "Zr": 5.03}}, "run_times": ["r²SCAN+rVV10 relaxation, perturbation theory with a field and Allen–Feldman sums in our DFT code (102 atoms): 780 s on 16 vCPUs (AMD EPYC)."]}